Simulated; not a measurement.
{"formula": "MnNbS4", "space_group": "C2/m", "property": "band gap", "method": {"name": "HSE06, without phonons or spin–orbit coupling", "program": "dft", "known_error": "In our tests HSE06 left no gap in two magnets that are measured to have one of about 1 eV or more."}, "notes": ["The calculation keeps the crystal's symmetry, so it could miss a gap that needs orbitals or charges to order, or atoms to pair.", "Spin–orbit coupling, which is left out, can open a gap in a partly filled 4d or 5d shell.", "The remaining notes are on the crystal's structure and ground state.", "Without a U, r²SCAN+rVV10 can turn an insulating sulfide or selenide with moments into a metal, as r²SCAN did GaV₄S₈ in our tests, though most such metals had no gap in HSE06 either.", "r²SCAN+rVV10 can give a metal moments that are too large, or that the real one lacks, and can choose the wrong order."], "values": {"band_gap_eV": 0.0}, "structure": {"cell": {"a": 12.9, "b": 3.441, "c": 5.93, "beta": 117.79}, "sites": [["Mn", "2a", 0, 0, 0], ["Nb", "2d", 0, 0.5, 0.5], ["S", "4i", 0.1246, 0, 0.4469], ["S", "4i", 0.3782, 0, 0.041]], "relaxed_in": "r²SCAN+rVV10", "starting_structure": "a calculated one from the Alexandria database"}, "ground_state": {"method": "r²SCAN+rVV10", "program": "dft", "energy_above_hull_meV_per_atom": 74, "band_gap_eV": 0.0, "magnetic_order": "ferromagnetic"}, "notes_on_the_results": {"notes": ["It isn't counted as a half-metal in HSE06: the minority spin has a gap of 0.58 eV, but the Fermi level lies at or beyond its upper edge."]}, "run_times": {"this_property": ["HSE06 single point with band energies, 2 runs (6 atoms, 135 k-points, bands at 11 k-points, spin-polarised): 26 to 32 s each on 16 vCPUs (AMD EPYC).", "PBEsol+U single point, 6 runs (6 atoms, 36 k-points, spin-polarised): 4 to 7 s each on 4 vCPUs, summing to 36 s.", "PBEsol+U search for the lowest filling of the orbitals (6 atoms, 36 k-points, spin-polarised, light settings): 14 s on 4 vCPUs (AMD EPYC).", "Together these used 19 vCPU-minutes."]}}